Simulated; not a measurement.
{"formula": "Na2Tl2Cl7", "space_group": "C2/m", "property": "band gap", "method": {"name": "HSE06, without phonons or spin–orbit coupling", "program": "dft", "known_error": "In our tests HSE06 left no gap in two magnets that are measured to have one of about 1 eV or more."}, "notes": ["The calculation keeps the crystal's symmetry, so it could miss a gap that needs orbitals or charges to order, or atoms to pair.", "The remaining notes are on the crystal's structure and ground state.", "Without a U, r²SCAN+rVV10 can turn an insulating oxide or halide with moments into a metal.", "r²SCAN+rVV10 can give a metal moments that are too large, or that the real one lacks, and can choose the wrong order."], "caution": "The crystal's structure or ground state is in some doubt; see the notes after the results.", "values": {"band_gap_eV": 0.0, "sizes_of_the_largest_moments_within_atomic_spheres_μB": {"Tl": 0.11}}, "structure": {"cell": {"a": 8.954, "b": 11.075, "c": 6.799, "beta": 96.1}, "sites": [["Na", "4g", 0, 0.2901, 0], ["Tl", "4i", 0.2742, 0, 0.4077], ["Cl", "2c", 0, 0, 0.5], ["Cl", "4i", 0.4319, 0, 0.754], ["Cl", "8j", 0.2581, 0.2044, 0.2341]], "relaxed_in": "r²SCAN+rVV10", "starting_structure": "a calculated one from the Alexandria database"}, "ground_state": {"method": "r²SCAN+rVV10", "program": "dft", "energy_above_hull_meV_per_atom": 131, "band_gap_eV": 0.0, "band_gap_with_spin_orbit_eV": 0.0, "magnetic_order": "ferromagnetic", "kind_of_order_is_decided_in_this_method": false}, "notes_on_the_results": {"notes": ["It isn't counted as a half-metal in HSE06: the majority spin has a gap of 0.56 eV, but the Fermi level lies at or beyond its lower edge.", "The remaining notes are on the crystal's structure and ground state.", "The crystal's relaxation moved far from the starting structure.", "The magnetic order is undecided, since the lowest states are too close to rank with confidence.", "By the formula's charges, its Tl has a partly filled s shell, so in the real crystal those ions may split into two valences, and have no moments. In our tests the lowest forms of BaBiO₃, SrBiO₃ and BiO₂ had two Bi sites and no moments."]}, "run_times": {"this_property": ["HSE06 single point with band energies (11 atoms, 54 k-points, bands at 8 k-points, spin-polarised): 57 s on 16 vCPUs (Intel Xeon)."]}}